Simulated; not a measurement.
{"formula": "CaCu2O4", "space_group": "I4_1/amd", "property": "effective masses", "method": {"name": "r²SCAN without spin–orbit coupling or phonons, as the bare bands' conductivity masses, averaged over each edge's carriers at 300 K", "program": "The DFT code and BoltzTraP2 26.3.1"}, "notes": ["A carrier's mass is the harmonic mean over directions.", "The distance to the next band is the least at one k-point, among the states within 0.1 eV of the edge.", "Values are capped at 50 mₑ. A heavier mass is only rough, and the interpolation's noise can make it far too light.", "Coordinates of k are in the reciprocal axes of the conventional cell.", "The remaining notes are on the crystal's structure and ground state.", "In our tests on oxides and fluorides of Cu or Ag that is beyond divalent, the gap in r²SCAN was typically 45 to 65% narrower than HSE06's, which may itself be too wide."], "caution": "Some of these results are doubtful; see the notes after them.", "structure": {"origin_choice": 2, "cell": {"a": 5.433, "c": 12.375}, "sites": [["Ca", "4a", 0, 0.75, 0.125], ["Cu", "8d", 0, 0, 0.5], ["O", "16h", 0, 0.0276, 0.2599]], "relaxed_in": "r²SCAN", "starting_structure": "a calculated one from the Materials Project"}, "values": {"electron_mass_mₑ": 1.3, "electron_masses_by_direction_mₑ": {"in the ab plane": 0.84, "along c": "over 50"}, "electron_density_of_states_mass_mₑ": 4.9, "effective_density_of_conduction_states_at_300_K_per_cm3": 2.7e+20, "conduction_bottom_at": "zone-boundary point k = (0.5, 0.5, 0.5)", "distance_to_the_next_conduction_band_eV": 0.0, "hole_mass_mₑ": 3.2, "hole_masses_by_direction_mₑ": {"in the ab plane": 3.0, "along c": 3.7}, "hole_density_of_states_mass_mₑ": 2.9, "effective_density_of_valence_states_at_300_K_per_cm3": 1.3e+20, "valence_top_at": "Γ", "distance_to_the_next_valence_band_eV": 0.06}, "ground_state": {"method": "r²SCAN", "program": "dft", "energy_above_hull_meV_per_atom": 138, "magnetic_order": "none"}, "notes_on_the_results": {"notes": ["Electrons, whose edge lies at the zone-boundary point k = (0.5, 0.5, 0.5): 0.84 mₑ in the ab plane and 180 along c, with a harmonic mean of 1.26. Their density-of-states mass, with all bands and valleys, is 4.85 mₑ. Two bands meet at the edge.", "The gap of these bands, 0.90 eV, is well under HSE06's with spin–orbit coupling, 2.65, but HSE06 can overstate the gaps of such compounds, so either may be the nearer.", "The remaining notes are on the crystal's structure and ground state.", "The crystal lies 138 meV per atom above another structure of this formula, one from the Materials Project in space group I4_1/a."], "on_the_method": {"known_error": "We have no test on bands as narrow as its holes', whose masses depend strongly on the functional, and whose real carriers often hop as small polarons."}}, "run_times": {"this_property": ["r²SCAN single point with band energies, 3 runs (14 atoms, 147 k-points): from 8 s (bands at 1 k-point) to 14 s (bands at 38 k-points) on 4 vCPUs (AMD EPYC), summing to 35 s.", "r²SCAN single point with band energies, 4 runs (14 atoms, 147 k-points): from 7 s (bands at 196 k-points) to 17 s (bands at 320 k-points) on 16 vCPUs (AMD EPYC), summing to 48 s.", "BoltzTraP2, band interpolation and Boltzmann transport (14 atoms, 8 bands, 441 irreducible k-points): 12 s on 4 vCPUs (AMD EPYC).", "Together these used 16 vCPU-minutes."]}}